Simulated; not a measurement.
{"formula": "CaPdF6", "space_group": "R-3", "property": "surface energy and band edges", "of": {"face": "(1 0 -1 1)", "termination": "half a plane of Ca, with F at 0.52 Å beneath it as cut"}, "method": {"name": "r²SCAN on a slab", "program": "dft"}, "notes": ["The cut leaves half of one plane on each side, and a face that ends in a whole plane can have very different values.", "The cut breaks 11.3 Ca–F (2.27 Å) bonds per nm², for the two new faces together.", "The slab is bare and stoichiometric. A learned potential (PET-OMat) chose its cut and starting positions, from which r²SCAN relaxed it, with its middle held.", "The remaining notes are on the crystal's structure and ground state.", "In our tests on compounds of Rh, Ir, Pd, Pt or Au with oxygen or a halogen, the gap in r²SCAN was typically 30 to 50% narrower than HSE06's, which may itself be too wide."], "caution": "Some of these results are doubtful; see the notes after them.", "values": {"surface_energy_J_per_m2": null, "ionisation_energy_eV": null, "electron_affinity_eV": null}, "structure": {"cell": {"a": 5.184, "c": 14.659}, "sites": [["Ca", "3a", 0, 0, 0], ["Pd", "3b", 0, 0, 0.5], ["F", "18f", 0.0373, 0.3653, 0.2432]], "relaxed_in": "r²SCAN", "starting_structure": "a measured one from the Crystallography Open Database", "slab": {"atoms": 48, "thickness_A": 12.9, "surface_cell": {"a": 5.18, "b": 10.22, "gamma": 90.0}}}, "ground_state": {"method": "r²SCAN", "program": "dft", "energy_above_hull_meV_per_atom": 0, "magnetic_order": "none"}, "notes_on_the_results": {"notes": ["More than 3.5 Å below the face, neighbouring atoms move 1.1 Å against each other as the slab relaxes, so it may no longer be a piece of this crystal. So its figures are unreliable, and none is given as a value."], "on_the_method": {"known_error": "None applies, since it gives no value."}}, "run_times": {"this_property": ["The learned potential PET-OMat, first guess at the structure, which DFT may not use (8 atoms): 9 s on 4 vCPUs (AMD EPYC).", "The learned potential PET-OMat, screening and relaxations of candidate slabs, 3 runs (at most 128 atoms): from 1.7 min (1 face) to 9.6 min (14 faces) on 16 vCPUs, summing to 13 min.", "r²SCAN relaxation in a fixed cell, 4 runs (cell with vacuum): from 15 s (24 atoms, 12 k-points, 7 steps) to 46 s (48 atoms, 8 k-points, 12 steps) on 16 vCPUs (AMD EPYC), summing to 2.2 min.", "r²SCAN single point, 4 runs (cell with vacuum): from 12 s (24 atoms, 16 k-points) to 24 s (48 atoms, 8 k-points) on 16 vCPUs (AMD EPYC), summing to 78 s.", "r²SCAN single point, 4 runs: from 8 s (8 atoms, 112 k-points) to 20 s (16 atoms, 48 k-points) on 4 vCPUs (AMD EPYC), summing to 66 s.", "r²SCAN single point with band energies (40 atoms, 16 k-points, bands at 38 k-points, cell with vacuum): 42 s on 16 vCPUs (AMD EPYC).", "r²SCAN single point with band energies, 2 runs (8 atoms, bands at 1 k-point): 6 s (4×4×4 k-mesh) and 8 s (98 k-points) on 4 vCPUs (AMD EPYC).", "HSE06 single point with band energies (8 atoms, 98 k-points, bands at 2 k-points): 10 s on 16 vCPUs (AMD EPYC).", "HSE06 single point (24 atoms, 9 k-points, cell with vacuum): 4.5 min on 16 vCPUs (AMD EPYC).", "Together these used 6.0 vCPU-hours.", "These runs were for 3 cuts of its faces together."]}}